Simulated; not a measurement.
{"formula": "VFeRuAl", "space_group": "F-43m", "property": "Bader charges", "method": {"name": "r²SCAN, with Bader's analysis of the density", "program": "our DFT code", "known_error": "In our tests on over 100 crystals, our DFT code's and VASP's mean charges of an element differed by 0.01 e in the median, and by about 0.3 e at most, in perchlorates, where our DFT code's match a calculation with all the electrons."}, "notes": ["A Bader charge is not an oxidation state: in a salt it's usually smaller, and in an alloy it also counts how the atoms share the space.", "Our own script averages the atoms' charges, and gives any maximum of the density on a bond between two like atoms of a non-metal or metalloid to those atoms.", "Electrons between the atoms, as in an electride, count as an atom's unless the density has a maximum there.", "The remaining notes are on the crystal's structure and ground state.", "r²SCAN puts the magnetic metals Cr, Fe and Co too low in energy beside many of their compounds, so one that has been made can seem unstable, most of all where that element is among its competing phases."], "caution": "The crystal's structure or ground state is in some doubt; see the notes after the results.", "values": {"mean_charges_e": {"V": 1.13, "Fe": -0.93, "Ru": -2.18, "Al": 1.98}, "mean_basin_volumes_Å3": {"V": 9.1, "Fe": 14.4, "Ru": 20.9, "Al": 5.1}}, "structure": {"cell": {"a": 5.827}, "sites": [["V", "4a", 0, 0, 0], ["Fe", "4c", 0.25, 0.25, 0.25], ["Ru", "4d", 0.75, 0.75, 0.75], ["Al", "4b", 0.5, 0.5, 0.5]], "relaxed_in": "r²SCAN", "starting_structure": "a calculated one from the Open Quantum Materials Database"}, "ground_state": {"method": "r²SCAN", "program": "our DFT code", "energy_above_hull_meV_per_atom": 30, "magnetic_order": "none"}, "notes_on_the_results": {"notes": ["The remaining notes are on the crystal's structure and ground state.", "The ground state's bands, in r²SCAN, touch or overlap only slightly, and that functional can close a real gap."]}, "run_times": {"this_property": ["Our DFT code, r²SCAN single point with Bader charges (4 atoms, 16×16×16 k-mesh): 14 s on 4 vCPUs (AMD EPYC)."]}}